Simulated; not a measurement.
{"formula": "Ca5Au2Sb5", "space_group": "C2/m", "property": "electric field gradients and quadrupole couplings", "method": {"name": "r²SCAN+rVV10", "program": "dft", "known_error": "These runs use's own PAW data, which differ from the ground state's."}, "notes": ["The gradients are for atoms at rest. Vzz is the tensor's principal value of largest size. A coupling is the size of eQVzz/h, for the isotope's tabulated quadrupole moment Q (Stone, IAEA, INDC(NDS)-0833, 2021). A site's number counts its element's sites in the structure's order.", "Spin–orbit coupling is left out, which can move the gradients at and beside Au and Sb. In our tests it moved some heavy elements' by next to nothing, and Bi's in Bi₂Se₃ by over half."], "caution": "Some of these results are doubtful; see the notes after them.", "structure": {"cell": {"a": 16.183, "b": 4.492, "c": 11.906, "beta": 130.56}, "sites": [["Ca", "2a", 0, 0, 0], ["Ca", "4i", 0.1039, 0, 0.4081], ["Ca", "4i", 0.191, 0, 0.817], ["Au", "4i", 0.3629, 0, 0.7543], ["Sb", "2d", 0, 0.5, 0.5], ["Sb", "4i", 0.2569, 0, 0.3245], ["Sb", "4i", 0.4281, 0, 0.1339]], "relaxed_in": "r²SCAN+rVV10", "starting_structure": "a calculated one from the Alexandria database"}, "values": {"sites": {"Ca1": {"Vzz_1e21_V_per_m2": 1.7, "asymmetry": 0.58, "isotope": "43Ca", "quadrupole_coupling_size_MHz": 1.67, "highest_NQR_line_MHz": 0.346}, "Ca2": {"Vzz_1e21_V_per_m2": 0.49, "asymmetry": 0.6, "isotope": "43Ca", "quadrupole_coupling_size_MHz": 0.48, "highest_NQR_line_MHz": 0.099}, "Ca3": {"Vzz_1e21_V_per_m2": 1.84, "asymmetry": 0.81, "isotope": "43Ca", "quadrupole_coupling_size_MHz": 1.82, "highest_NQR_line_MHz": 0.362}, "Au": {"Vzz_1e21_V_per_m2": 34.3, "asymmetry": 0.05, "Vzz_axis": "at 87° to its shortest bond (to Sb)", "isotope": "197Au", "quadrupole_coupling_size_MHz": 453, "highest_NQR_line_MHz": 227}, "Sb1": {"Vzz_1e21_V_per_m2": 46.1, "asymmetry": 0.5, "isotope": "121Sb", "quadrupole_coupling_size_MHz": 606, "highest_NQR_line_MHz": 174}, "Sb2": {"Vzz_1e21_V_per_m2": -23.6, "asymmetry": 0.21, "isotope": "121Sb", "quadrupole_coupling_size_MHz": 310, "highest_NQR_line_MHz": 92.1}, "Sb3": {"Vzz_1e21_V_per_m2": -16.5, "asymmetry": 0.47, "isotope": "121Sb", "quadrupole_coupling_size_MHz": 217, "highest_NQR_line_MHz": 62.7}}}, "ground_state": {"method": "r²SCAN+rVV10", "program": "dft", "energy_above_hull_meV_per_atom": 53, "magnetic_order": "none"}, "notes_on_the_results": {"notes": ["By Löwdin's projections in the DFT code, Au's d orbitals hold 9.69 electrons, and dxy + dx²−y² − (dxz + dyz)/2 − dz² is −0.06, with z along the axis of Vzz. These counts move charge from anions to cations, so they compare only between sites with like neighbours, and to about 0.03 electron. A positive imbalance makes Vzz more positive, but uneven p orbitals, which aren't counted, often outweigh it.", "The gradient at Au is less sure than the known error says. Those of linear gold(I) were 11 to 38% too small, and those of square-planar gold(III) up to 1.9 mm/s off, most of all where the measured one is near zero.", "At Ca1, Ca2, Ca3, Sb1, Sb2 and Sb3, a coarser mesh of k-points may change the gradient by up to a quarter, or by 0.04 × 10²¹ V/m² where it is small.", "Where the asymmetry is near 1, Vzz's sign and axis say little."]}, "run_times": {"this_property": ["r²SCAN+rVV10 single point with electric field gradients (12 atoms, 648 k-points): 50 s on 16 vCPUs (Intel Xeon).", "r²SCAN+rVV10 single point with electric field gradients on a coarser k-mesh as a check (12 atoms, 288 k-points): 78 s on 4 vCPUs (Intel Xeon).", "r²SCAN+rVV10 single point (12 atoms, 288 k-points): 27 s on 16 vCPUs (AMD EPYC).", "Together these used 26 vCPU-minutes."]}}